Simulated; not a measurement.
{"formula": "SiC", "space_group": "P3m1", "property": "surface energy and band edges", "of": {"face": "(1 0 -1 1)", "terminations": ["Si, with Si at 0.09 Å, C at 0.20 Å, C at 0.29 Å and Si at 0.44 Å beneath it as cut", "C, with Si at 0.20 Å beneath it as cut"]}, "method": {"name": "r²SCAN on a slab", "program": "dft"}, "notes": ["The cut breaks 14.1 Si–C (1.88 to 1.89 Å) bonds per nm², for the two new faces together.", "The slab's two sides differ, so its energy and stress are their means, and any pair of numbers is in the order of the terminations.", "The slab is bare and stoichiometric. A learned potential (PET-OMat) chose its cut.", "The remaining notes are on the crystal's structure and ground state.", "The gap in r²SCAN is typically 20 to 30% too narrow, by our tests."], "caution": "Some of these results are doubtful; see the notes after them.", "values": {"mean_surface_energy_J_per_m2": null, "ionisation_energy_eV": null, "electron_affinity_eV": null}, "structure": {"cell": {"a": 3.078, "c": 25.182}, "sites": [["Si", "1a", 0, 0, 0], ["Si", "1a", 0, 0, 0.2001], ["Si", "1a", 0, 0, 0.4001], ["Si", "1a", 0, 0, 0.6002], ["Si", "1b", "1/3", "2/3", 0.1001], ["Si", "1b", "1/3", "2/3", 0.5002], ["Si", "1b", "1/3", "2/3", 0.8001], ["Si", "1c", "2/3", "1/3", 0.3001], ["Si", "1c", "2/3", "1/3", 0.7], ["Si", "1c", "2/3", "1/3", 0.9001], ["C", "1a", 0, 0, 0.075], ["C", "1a", 0, 0, 0.275], ["C", "1a", 0, 0, 0.4751], ["C", "1a", 0, 0, 0.6752], ["C", "1b", "1/3", "2/3", 0.1753], ["C", "1b", "1/3", "2/3", 0.5754], ["C", "1b", "1/3", "2/3", 0.8753], ["C", "1c", "2/3", "1/3", 0.3753], ["C", "1c", "2/3", "1/3", 0.775], ["C", "1c", "2/3", "1/3", 0.9751]], "relaxed_in": "r²SCAN", "starting_structure": "a measured one from the Crystallography Open Database", "slab": {"atoms": 120, "thickness_A": 15.9, "surface_cell": {"a": 3.08, "b": 25.37, "gamma": 86.5}}}, "ground_state": {"method": "r²SCAN", "program": "dft", "energy_above_hull_meV_per_atom": 0, "magnetic_order": "none"}, "notes_on_the_results": {"notes": ["As cut, the slab has an electric field inside, from a polar cut or from charge that passes between its sides, and it wasn't relaxed. Another termination of this face needn't have one. Such a field tilts a slab's levels, and makes its energy depend on its thickness. So its figures are unreliable, and none is given as a value."], "on_the_method": {"known_error": "None applies, since it gives no value."}}, "run_times": {"this_property": ["The learned potential PET-OMat, first guess at the structure, which DFT may not use (20 atoms): 12 s on 4 vCPUs (AMD EPYC).", "The learned potential PET-OMat, screening and relaxations of candidate slabs, 5 runs: from 54 s (at most 128 atoms, 1 face) to 3.9 min (at most 200 atoms, 7 faces) on 16 vCPUs (AMD EPYC), summing to 11 min.", "r²SCAN relaxation in a fixed cell, 5 runs (cell with vacuum): from 23 s (140 atoms, 4 k-points, 5 steps) to 2.5 min (220 atoms, 5 k-points, 4 steps) on 16 vCPUs, summing to 7.8 min.", "r²SCAN single point, 15 runs: from 12 s (80 atoms, 7 k-points, cell with vacuum) to 5.3 min (120 atoms, 54 k-points, cell with vacuum) on 16 vCPUs, summing to 18 min.", "r²SCAN single point, 6 runs: from 10 s (20 atoms, 49 k-points) to 68 s (20 atoms, 264 k-points) on 4 vCPUs (Intel Xeon), summing to 3.8 min.", "r²SCAN single point with band energies (220 atoms, 12 k-points, bands at 14 k-points, cell with vacuum): 10 min on 16 vCPUs (Intel Xeon).", "r²SCAN single point with band energies, 2 runs (20 atoms, bands at 1 k-point): 9 s (49 k-points) and 12 s (64 k-points) on 4 vCPUs (Intel Xeon).", "HSE06 single point, 3 runs: from 28 s (20 atoms, 64 k-points) to 4.9 min (80 atoms, 7 k-points, cell with vacuum) on 16 vCPUs, summing to 8.4 min.", "Together these used 15 vCPU-hours.", "These runs were for 5 cuts of its faces together."]}}